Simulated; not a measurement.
{"formula": "KCe(SO4)2·H2O", "space_group": "P2_1/c", "property": "effective masses", "method": {"name": "r²SCAN+U without spin–orbit coupling or phonons, as the bare bands' conductivity masses, averaged over each edge's carriers at 300 K", "program": "The DFT code and BoltzTraP2 26.3.1"}, "notes": ["A carrier's mass is the harmonic mean over directions.", "The distance to the next band is the least at one k-point, among the states within 0.1 eV of the edge.", "A density-of-states mass is that of one band with both spins which would hold as many carriers.", "The moments are held in their order, which a real crystal may have lost at 300 K. Another order, even of nearly the same energy, can halve or double a heavy mass.", "Values are capped at 50 mₑ. A heavier mass is only rough, and the interpolation's noise can make it far too light.", "These masses can depend strongly on the U, and with the same U two codes differed by a quarter in one of our tests. Real carriers in such a crystal may hop as small polarons, which are left out.", "Coordinates of k are in the reciprocal axes of the conventional cell.", "The remaining notes are on the crystal's structure and ground state.", "In our tests on UO₂, CeO₂ and CeF₃, the gap in r²SCAN+U was about 1 to 3 eV too narrow (against the measured gaps in Chen and Kaltsoyannis, J. Phys. Chem. C 126, 11426, 2022; Lukens et al., Chemical Science, 2023; and Itoh et al., Journal of Luminescence, 2009).", "r²SCAN+U can choose the wrong magnetic order, or give one to a crystal that really has none."], "caution": "Some of these results are doubtful; see the notes after them.", "values": {"electron_mass_mₑ": "over 50", "electron_masses_by_direction_mₑ": {"at 19° from the normal to the bc plane": "over 50", "along b": "over 50", "at 19° from c": "over 50"}, "electron_density_of_states_mass_mₑ": 42, "effective_density_of_conduction_states_at_300_K_per_cm3": 6.9e+21, "conduction_bottom_at": "zone-boundary point k = (0.5, 0, 0)", "distance_to_the_next_conduction_band_of_its_spin_eV": 0.0, "distance_to_the_conduction_bottom_of_the_other_spin_eV": 0.88, "hole_mass_mₑ": "over 50", "hole_masses_by_direction_mₑ": {"along c": "over 50", "along b": "over 50", "normal to the bc plane": "over 50"}, "hole_density_of_states_mass_mₑ": 22, "effective_density_of_valence_states_at_300_K_per_cm3": 2.6e+21, "valence_top_at": "Γ", "distance_to_the_next_valence_band_of_its_spin_eV": 0.0, "distance_to_the_valence_top_of_the_other_spin_eV": 2.31}, "structure": {"cell": {"a": 10.151, "b": 8.525, "c": 10.329, "beta": 118.29}, "sites": [["K", "4e", 0.2153, 0.183, 0.1916], ["Ce", "4e", 0.2654, 0.6625, 0.0387], ["H", "4e", 0.2701, 0.5129, 0.4219], ["H", "4e", 0.3975, 0.0125, 0.0826], ["S", "4e", 0.0444, 0.6318, 0.1766], ["S", "4e", 0.4827, 0.689, 0.8939], ["O", "4e", 0.0447, 0.7458, 0.068], ["O", "4e", 0.064, 0.7117, 0.3108], ["O", "4e", 0.0998, 0.0483, 0.3869], ["O", "4e", 0.172, 0.5227, 0.2115], ["O", "4e", 0.3003, 0.5373, 0.5246], ["O", "4e", 0.3326, 0.6142, 0.83], ["O", "4e", 0.4049, 0.0833, 0.6103], ["O", "4e", 0.4724, 0.6709, 0.3037], ["O", "4e", 0.4765, 0.2354, 0.454]], "relaxed_in": "r²SCAN+U (U = 1 eV on Ce)", "starting_structure": "a measured one from the Crystallography Open Database"}, "ground_state": {"method": "r²SCAN+U", "program": "dft", "energy_above_hull_meV_per_atom": 3, "magnetic_order": "ferromagnetic", "kind_of_order_is_decided_in_this_method": false}, "notes_on_the_results": {"notes": ["Electrons, whose edge lies at the zone-boundary point k = (0.5, 0, 0): 620 mₑ at 19° from the normal to the bc plane, 1300 along b and 2100 at 19° from c, with a harmonic mean of 1000. Their density-of-states mass, that of one band with both spins which would hold as many carriers as all their valleys do, is 42.2 mₑ. Two bands of one spin meet at the edge, to within 5 meV. The other spin's edge lies about 0.88 eV higher.", "The valence band comes within 0.02 eV of its top at the zone-boundary point k = (0.5, 0, 0) too.", "Holes, whose edge lies at Γ: 89 mₑ along c, 2300 along b and 5400 normal to the bc plane, with a harmonic mean of 250. Their band comes within 0.02 eV of that edge at the zone-boundary point k = (0.5, 0, 0), where the gap counts as direct. Their density-of-states mass, that of one band with both spins which would hold as many carriers as all their valleys do, is 22.3 mₑ. At the edge's own wavevector, the next band of its spin lies 0.01 eV lower. Among the states within 0.1 eV of the edge, that vertical distance falls to zero. The other spin's edge lies about 2.31 eV lower.", "HSE06 puts the conduction bottom at Γ, so the electrons' masses may differ from these.", "The gap of these bands, 2.02 eV, is well under HSE06's, 4.79, so their edges may be other states than the real ones, or have other shapes.", "The conduction band may be cerium's 4f, which r²SCAN misplaces.", "The remaining notes are on the crystal's structure and ground state.", "The magnetic order is undecided, since the lowest states are too close to rank with confidence."], "on_the_method": {"known_error": "We have no test on magnets or on bands as narrow as its electrons' and holes', whose masses depend strongly on the functional and the U, and whose real carriers often hop as small polarons."}}, "run_times": {"this_property": ["r²SCAN+U single point with band energies, 5 runs (60 atoms, 60 k-points, spin-polarised): from 4.3 min (bands at 2 k-points) to 14 min (bands at 320 k-points) on 16 vCPUs (AMD EPYC), summing to 42 min.", "BoltzTraP2, band interpolation and Boltzmann transport (60 atoms, 16 bands, 26 irreducible k-points): 4 s on 4 vCPUs (Intel Xeon).", "Together these used 11 vCPU-hours."]}}